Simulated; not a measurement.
{"formula": "YbFe2O4", "space_group": "R-3m", "property": "relaxed structure and ground state", "method": {"name": "vdW-DF-cx", "program": "VASP 6.6.1", "in_general": "The crystal is relaxed with density functional theory in VASP, a plane-wave PAW code, using vdW-DF-cx, a nonlocal van der Waals functional, with spin. DFT starts from a learned potential's guess (PET-MAD or PET-OMat) where that lies near the starting structure, and from the starting structure too where the guess goes far. A few collinear magnetic orders are tried wherever a moment survives, and the relaxation keeps the starting symmetry unless such an order lowers it. All this is at 0 K, for perfectly ordered crystals, without zero-point energy, spin–orbit coupling or a Hubbard U. VASP gives the energies, forces and stresses, and our own optimiser moves the atoms and the cell, with the stress corrected for the finite cutoff.", "caveats": ["This functional's exchange is a GGA's, which makes a magnetic insulator's gap far too narrow, or closes it. In our test rev-vdW-DF2 gave NiCl₂ 1.0 eV, where HSE06 gave 4.2.", "The ground state's runs didn't search the filling of the open d or f shell, so a state of lower energy, perhaps with a gap, may have been missed."]}, "notes": ["Yb's 4f electrons are in the valence. Functionals often place such levels poorly, and we haven't tested vdW-DF-cx on them.", "This functional's exchange is a GGA's, which makes a magnetic insulator's gap far too narrow, or closes it. In our test rev-vdW-DF2 gave NiCl₂ 1.0 eV, where HSE06 gave 4.2."], "structure": {"cell": {"a": 3.455, "c": 24.756}, "sites": [["Yb", "3a", 0, 0, 0], ["Fe", "6c", 0, 0, 0.2141], ["O", "6c", 0, 0, 0.1285], ["O", "6c", 0, 0, 0.29]], "relaxed_in": "vdW-DF-cx", "starting_structure": "a measured one from the Crystallography Open Database", "before_relaxation": {"space_group": "R-3m", "cell": {"a": 3.455, "c": 25.054}, "sites": [["Yb", "3a", 0, 0, 0], ["Fe", "6c", 0, 0, 0.215], ["O", "6c", 0, 0, 0.1292], ["O", "6c", 0, 0, 0.2925]]}}, "values": {"volume_Å3_per_atom": 12.19, "density_g_per_cm3": 6.79, "formation_energy_eV_per_atom": -1.932, "band_gap_eV": 0.0, "magnetic_order": "antiferromagnetic", "net_spin_moment_μB_per_formula_unit": 0.0, "largest_atomic_spin_moment_μB": 3.3}, "measured": ["Measured at an unlisted temperature: a = 3.455 Å and c = 25.054 Å (Kato et al., Zeitschrift für Kristallographie, 1975; COD 9008251). The relaxed volume is 1.2% smaller. In the measured cell, the relaxed fractional coordinates put every atom within 0.07 Å of its measured place."], "notes_on_the_results": {"notes": ["Relaxed YbFe₂O₄: space group R-3m, 7 atoms in the primitive cell, 12.19 Å³ per atom, 6.79 g/cm³", "Neighbours: Yb has 6 O at 2.27 Å [YbO₆ octahedron, angles 81 to 99°]. Fe has 5 O (1 at 1.88, 3 at 2.01 and 1 at 2.12 Å) [FeO₅ trigonal bipyramid]. O1 has 4 Fe (3 at 2.01 and 1 at 2.12 Å). O2 has 1 Fe at 1.88 Å and 3 Yb at 2.27 Å. The shortest Fe–Fe distance is 3.08 Å, Yb–Yb 3.46 Å and Yb–Fe 3.56 Å.", "Formation energy: −1.932 eV per atom, from fcc Yb (space group Fm-3m), ferromagnetic bcc Fe (space group Im-3m) and O₂ molecules.", "Magnetism: antiferromagnetic, with no net moment. Spins are opposed in 1/3 of the Fe–Fe pairs at 3.08 Å and in 2/3 at 3.46 Å. The spins form (101) layers 1.3 to 1.7 Å apart, two up and two down. The moments within atomic spheres, whose radii are about 0.4 of each atom's shortest bond and so grow with it, are Yb ±0.47, Fe ±3.30, O1 ±0.12, O2 ±0.17 μB.", "This is the lowest state found from 17 collinear starts. On the structure relaxed from parallel spins, rougher runs with fewer k-points give the states these energies in meV per Fe, by the share of pairs that are opposed: this order (1/3 of Fe–Fe at 3.08 Å, 2/3 at 6.23 Å and 1/3 of Fe–Yb at 3.56 Å), −143; 1/3 of Fe–Fe at 3.08 Å and 1/3 at 6.23 Å (no moment on Yb), −141; 1/3 of Fe–Fe at 3.08 Å, 2/3 at 6.23 Å and 2/3 of Fe–Yb at 3.56 Å (0.3 μB on Yb), −135; all of Fe–Fe at 3.08 Å, all at 6.23 Å and half of Fe–Yb at 3.56 Å, −11.2; parallel, 0. With the full k-points, this state lies 143 meV per Fe below parallel spins. Relaxing this state failed or led to another, so its structure is not its own minimum. The list leaves out further states, from −131 up.", "Band gap (vdW-DF-cx): none, so it is a metal. The density of states at the Fermi level, averaged over about 0.1 eV, is 1.29 per eV per atom."]}, "run_times": {"this_calculation": ["VASP, vdW-DF-cx single point, 24 runs: from 92 s (7 atoms, 200 k-points, light settings) to 4.5 h (14 atoms, 392 k-points, spin-polarised) on 16 vCPUs, summing to 23 h.", "The learned potential PET-OMat, finite-difference Hessian to precondition DFT's relaxation, 7 runs: from 9 s (14 atoms) to 12 s (7 atoms) on 4 vCPUs, summing to 72 s.", "VASP, vdW-DF-cx relaxation, 3 runs (7 atoms, spin-polarised): from 47 min (338 k-points, 12 steps) to 2.8 h (243 k-points, 6 steps) on 16 vCPUs (AMD EPYC), summing to 5.6 h.", "VASP, vdW-DF-cx relaxation, with its SCF unconverged, 6 runs (14 atoms, spin-polarised): from 1.8 h (135 k-points) to 2.2 h (120 k-points) on 16 vCPUs, summing to 12 h.", "VASP, check of an input that wasn't run, unfinished, 4 runs: 2 s each on 16 vCPUs, summing to 8 s.", "VASP, vdW-DF-cx relaxation, unfinished (14 atoms, 135 k-points, spin-polarised): 6.0 h on 16 vCPUs (AMD EPYC).", "VASP, vdW-DF-cx single point, with its SCF unconverged (14 atoms, 392 k-points, spin-polarised): 5.6 h on 16 vCPUs (AMD EPYC).", "VASP, vdW-DF-cx single point with band energies (14 atoms, 392 k-points, bands at 225 k-points, spin-polarised): 4.2 h on 16 vCPUs (Intel Xeon).", "Together these used 901 vCPU-hours."]}}